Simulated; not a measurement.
{"formula": "PbMnPtO6", "space_group": "P-31c", "property": "band gap", "method": {"name": "HSE06, without phonons or spin–orbit coupling, but for the values that name the coupling", "program": "dft", "known_error": "In our tests on 44 magnetic insulators of 3d metals, HSE06 missed the measured gap, mostly an edge of absorption, by 0.7 eV on average, and was usually too wide."}, "notes": ["Whether the gap is direct is judged in the zone of the magnetic cell, which is twice as large as the crystal's primitive cell and folds its bands.", "HSE06 can hold up moments and open a false gap in a compound that is really a metal, as many with one d electron or a mixed valence are.", "That is with the moments along c, and is only an estimate, since a magnet's band edges may be other states in the two methods.", "The remaining notes are on the crystal's structure and ground state.", "r²SCAN can choose the wrong magnetic order, or give one to a crystal that really has none."], "caution": "The crystal's structure or ground state is in some doubt; see the notes after the results.", "structure": {"cell": {"a": 5.069, "c": 9.259}, "sites": [["Pb", "2b", 0, 0, 0], ["Mn", "2c", "1/3", "2/3", 0.25], ["Pt", "2d", "2/3", "1/3", 0.25], ["O", "12i", 0.015, 0.3688, 0.1353]], "relaxed_in": "r²SCAN", "starting_structure": "a calculated one from the Alexandria database"}, "values": {"band_gap_eV": 1.07, "gap_type": "indirect", "least_direct_gap_eV": 1.16, "band_gap_with_spin_orbit_eV": 1.06}, "ground_state": {"method": "r²SCAN", "program": "dft", "energy_above_hull_meV_per_atom": 43, "band_gap_eV": 0.17, "band_gap_with_spin_orbit_eV": 0.16, "magnetic_order": "antiferromagnetic"}, "notes_on_the_results": {"notes": ["The gap with spin–orbit coupling is HSE06's, less the 0.01 eV that the coupling takes from the gap in r²SCAN on this structure.", "The coupling changes the ground state's gap by at most a third, and on average narrows its direct gaps by under a third of the least one, so the bands are taken not to be inverted by it.", "The remaining notes are on the crystal's structure and ground state.", "The ground state's band edges weren't searched for again with spin–orbit coupling, so its gap with that may be too wide."]}, "run_times": {"this_property": ["HSE06 single point with band energies (36 atoms, 16 k-points, bands at 6 k-points, spin-polarised): 2.8 min on 16 vCPUs (AMD EPYC)."]}}